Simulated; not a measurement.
{"formula": "Rh2Si", "space_group": "Pnma", "property": "pair of antisites", "of": {"defect": "Rh and Si on each other's sites", "charge": 0}, "method": {"name": "r²SCAN supercell, relaxed in a fixed cell", "program": "dft", "known_error": "It wasn't checked against measurement; in our tests larger cells changed it by up to 0.52 eV, and may change it by more where the two atoms aren't neighbours or leave their sites."}, "notes": ["Two nearby atoms of unlike elements, from among Rh and Si, were exchanged in a supercell of 72 atoms that repeats every 10.0 Å, and all atoms were relaxed in the fixed cell.", "An element's sites are numbered in the order in which the structure lists them."], "values": {"energy_to_exchange_two_nearby_atoms_eV": 3.23}, "structure": {"cell": {"a": 5.455, "b": 3.922, "c": 7.364}, "sites": [["Rh", "4c", 0.0269, 0.25, 0.1962], ["Rh", "4c", 0.1588, 0.25, 0.5697], ["Si", "4c", 0.2233, 0.25, 0.8935]], "relaxed_in": "r²SCAN", "starting_structure": "a calculated one from the Materials Project"}, "ground_state": {"method": "r²SCAN", "program": "dft", "energy_above_hull_meV_per_atom": 0, "magnetic_order": "none"}, "notes_on_the_results": {"notes": ["The cheapest pair is Rh2–Si (2.39 Å), whose exchange takes 3.23 eV.", "The mean distance to the atoms that were nearest to each site goes from 2.42 to 2.52 Å with Si on Rh2's site (3 Si and 1 Rh, which end at 2.28 to 2.76 Å) and from 2.44 to 2.52 Å with Rh on Si's site (6 Rh and 1 Si, which end at 2.28 to 2.63 Å). The distances that shorten by 0.4 Å or more, to under 3.6 Å, are 2 Rh–Rh from 3.50 to 2.97 Å and 1 Rh–Rh from 3.92 to 3.04 Å.", "A learned potential (PET-OMat) gave DFT its first guesses, and found no other low minimum by pushing the atoms around this pair, leaving aside any in which it goes back. Also relaxed: Rh2–Si (2.41 Å), 0.06 eV higher; Rh1–Si (2.47 Å), 0.18 eV higher; Rh2–Si (2.44 Å), 0.39 eV higher; Rh1–Si (2.80 Å), 0.58 eV higher. Part of that comparison is only on the relaxation's coarser k-points."]}, "run_times": {"this_property": ["The learned potential PET-OMat, relaxations of a supercell with an antisite pair (72 atoms, 5 defect positions): 29 s on 16 vCPUs (AMD EPYC).", "r²SCAN relaxation in a fixed cell, 6 runs (72 atoms, 18 k-points): from 65 s (4 steps) to 2.0 min (6 steps) on 16 vCPUs (AMD EPYC), summing to 8.8 min.", "r²SCAN single point, 13 runs: from 41 s (12 atoms, 1,080 k-points) to 8.2 min (72 atoms, 180 k-points) on 16 vCPUs (AMD EPYC), summing to 35 min.", "r²SCAN single point (12 atoms, 108 k-points): 22 s on 4 vCPUs (AMD EPYC).", "Together these used 12 vCPU-hours.", "Its runs, timed or not, include those on the perfect crystal."]}}